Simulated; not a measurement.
{"material": "Pb(111) on TiO₂(101) (anatase structure)", "family": "metal films on oxides and halides", "design": {"metal": "Pb(111)", "substrate": "anatase(101)"}, "interface": "Pb(111) on TiO₂(101) (anatase structure)", "metal_structure": "fcc", "model": "A clean film on a clean face, at 0 K. It is strained to a common cell with at least six of its atoms to a layer, and never to a smaller one or a multiple of that, even where the two lattices match, so it usually meets the face at many different sites. The work of adhesion is the work to part them, or twice the metal's surface energy if that is less. The contact angle follows from it by the Young–Dupré equation.", "method": "r²SCAN+rVV10 with PAW at 450 eV, in the DFT code. The learned potential PET-MAD searched for the face's reconstruction and the film's placing, and DFT relaxed the lowest that it found, with the ceramic's lower half held and the film's outer layers rigid. There is no dipole correction. Each material's crystal and surface energy, and an insulator's band edges, were calculated once beforehand, and aren't among this design's timed runs.", "check_against_measurements": {"summary": "The work of adhesion was compared with published wetting, mostly read at second hand (Harding 1970, Ogino 1973, Li 1992, Gladkikh 2015, and others). Nearly all is of liquid drops, whose works were divided by 0.78, the median ratio of the liquids' measured tensions to the calculated surface energies. On 46 pairs, changes were 0.73 J/m² off, against 0.84 for predicting none, but changes of substrate alone were no better than predicting none, and Fe, Co and Ni on silica came out about 1 J/m² too low. So the least change is supported only for a change of metal. A single contact angle, fitted to all pairs, does better, at 0.60. Pairs that reacted in the laboratory were left out, though some are allowed here, such as Ti on MgO. The angle was not scored, and the height and the barrier are unchecked. Three pairs that were found later, on Y₂O₃ and BaTiO₃, were missed by 0.4 to 0.6 J/m², and leave those figures nearly as they are. Only 16 of the listed crystals were compared, so the rest are unchecked, as are films of Sb, Bi and compounds.", "properties": {"work of adhesion": {"bar": "missed, with an error in a change of 0.73 J/m² where at most 0.45 was allowed, and 73% of signs right where 80% were needed", "least_change_taken_as_resolved": "0.8 J/m²"}}, "failed": {"a work of adhesion's change between two substrates": "an error in a change of 0.68 J/m², against a bar of 0.45 and 0.60 for predicting no change"}}, "warnings": ["A barrier below about 1 eV may be no barrier at all, since r²SCAN's Fermi level stops near its own conduction edge, which lies up to 0.8 eV below HSE06's.", "There is no Hubbard U, and no spin unless the metal is a magnet, so electrons that pass to the oxide's cations are poorly described."], "work_of_adhesion_J_per_m2": 0.44, "work_to_part_J_per_m2": 0.44, "work_to_part_before_sides_relax_J_per_m2": 0.51, "work_to_part_by_PET_MAD_J_per_m2": 0.25, "given_back_as_sides_relax_J_per_m2": {"film": 0.02, "ceramic": 0.05}, "contact_angle_degrees": 93, "metal_surface_energy_J_per_m2": 0.47, "ceramic_surface_energy_mean_of_both_faces_J_per_m2": 0.91, "first_layer_above_highest_ceramic_atom_angstrom": 2.63, "first_layer_to_nearest_ceramic_atom": {"Pb–O": {"least_angstrom": 2.52, "mean_angstrom": 3.15, "film_atoms": 9, "film_atoms_near_the_least": 3, "near_means_within_angstrom": 0.35}, "Pb–Ti": {"least_angstrom": 3.64, "mean_angstrom": 3.92, "film_atoms": 9, "film_atoms_near_the_least": 4, "near_means_within_angstrom": 0.35}}, "in_the_top_angstrom_of_a_cell_of_the_bare_face": "2 O and 1 Ti", "area_angstrom2": 96.7, "film_principal_strains": [0.0372, -0.0248], "angle_as_laid_between_film_shortest_in_plane_bond_and_face_shortest_repeat_degrees": 28.5, "k_mesh": [3, 3, 1], "electron_barrier_with_HSE06_edges_eV": 0.24, "ceramic_HSE06_gap_on_its_mesh_eV": 3.67, "barrier_range_over_the_middle_atoms_eV": 0.27, "barrier_definition": "The bulk's HSE06 conduction edge, lined up on the electrostatic potential at the slab's middle atoms, less the slab's r²SCAN+rVV10 Fermi level. The range is the span of those atoms' line-ups. That span is between single sites of a thin, relaxed slab, and isn't the mean's error. In 173 test designs the innermost atoms alone moved the mean by at most about 0.25 eV.", "bulk_HSE06_and_r2SCAN_edges_seconds_on_16_CPUs": 140, "structure_relaxed_by_PET_MAD": {"cell_angstrom": [[-9.616, 3.543, 0.0], [-8.071, -7.086, 0.0], [0.0, 0.0, 31.734]], "elements": ["O", "O", "O", "O", "O", "Ti", "Ti", "Ti", "Ti", "Ti", "O", "O", "O", "O", "O", "O", "O", "O", "O", "O", "Ti", "Ti", "Ti", "Ti", "Ti", "O", "O", "O", "O", "O", "O", "O", "O", "O", "O", "Ti", "Ti", "Ti", "Ti", "Ti", "O", "O", "O", "O", "O", "O", "O", "O", "O", "O", "Ti", "Ti", "Ti", "Ti", "Ti", "O", "O", "O", "O", "O", "O", "O", "O", "O", "O", "Ti", "Ti", "Ti", "Ti", "Ti", "O", "O", "O", "O", "O", "O", "O", "O", "O", "O", "Ti", "Ti", "Ti", "Ti", "Ti", "O", "O", "O", "O", "O", "Pb", "Pb", "Pb", "Pb", "Pb", "Pb", "Pb", "Pb", "Pb", "Pb", "Pb", "Pb", "Pb", "Pb", "Pb", "Pb", "Pb", "Pb", "Pb", "Pb", "Pb", "Pb", "Pb", "Pb", "Pb", "Pb", "Pb", "Pb", "Pb", "Pb", "Pb", "Pb", "Pb", "Pb", "Pb", "Pb"], "positions_angstrom": [[-6.762, -1.533, 5.5], [-12.223, -1.533, 5.5], [-8.068, -5.076, 5.5], [-5.457, 2.01, 5.5], [-10.918, 2.01, 5.5], [-8.272, -0.976, 6.312], [-13.733, -0.976, 6.312], [-9.578, -4.518, 6.312], [-15.038, -4.518, 6.312], [-2.812, -0.976, 6.312], [-9.415, -2.567, 6.119], [-14.875, -2.567, 6.119], [-10.72, -6.11, 6.119], [-8.109, 0.976, 6.119], [-3.954, -2.567, 6.119], [-10.113, -0.298, 6.902], [-5.957, -3.84, 6.902], [-11.418, -3.84, 6.902], [-16.879, -3.84, 6.902], [-4.652, -0.298, 6.902], [-11.112, -1.941, 6.95], [-6.956, -5.484, 6.95], [-12.417, -5.484, 6.95], [-9.806, 1.602, 6.95], [-5.651, -1.941, 6.95], [-7.429, -1.286, 7.853], [-12.89, -1.286, 7.853], [-8.734, -4.829, 7.853], [-14.195, -4.829, 7.853], [-1.968, -1.286, 7.853], [-10.782, -2.063, 8.957], [-6.627, -5.606, 8.957], [-4.016, 1.48, 8.957], [-9.477, 1.48, 8.957], [-5.321, -2.063, 8.957], [-7.006, -1.443, 9.723], [-12.467, -1.443, 9.723], [-8.311, -4.986, 9.723], [-5.701, 2.1, 9.723], [-11.161, 2.1, 9.723], [-8.007, -3.086, 9.87], [-13.468, -3.086, 9.87], [-1.241, 0.457, 9.87], [-6.702, 0.457, 9.87], [-12.162, 0.457, 9.87], [-8.755, -0.797, 10.412], [-14.217, -0.796, 10.415], [-10.062, -4.341, 10.415], [-7.451, 2.744, 10.414], [-3.294, -0.798, 10.412], [-9.792, -2.429, 10.481], [-15.252, -2.428, 10.481], [-3.026, 1.115, 10.482], [-8.484, 1.113, 10.481], [-4.33, -2.428, 10.482], [-11.429, -1.824, 11.352], [-7.275, -5.369, 11.352], [-12.736, -5.374, 11.357], [-10.124, 1.715, 11.359], [-5.966, -1.824, 11.359], [-9.321, -2.6, 12.426], [-14.783, -2.601, 12.425], [-10.628, -6.151, 12.432], [-8.015, 0.939, 12.432], [-3.856, -2.595, 12.435], [-11.064, -1.967, 13.334], [-6.907, -5.508, 13.332], [-12.367, -5.503, 13.336], [-9.763, 1.581, 13.326], [-5.606, -1.969, 13.335], [-10.755, -0.06, 13.411], [-6.602, -3.604, 13.403], [-12.064, -3.605, 13.399], [-17.524, -3.607, 13.402], [-5.289, -0.066, 13.425], [-7.312, -1.333, 14.162], [-12.772, -1.332, 14.168], [-8.614, -4.875, 14.171], [-14.078, -4.873, 14.159], [-1.848, -1.331, 14.176], [-8.448, -2.926, 13.928], [-13.908, -2.923, 13.926], [-1.675, 0.62, 13.931], [-7.127, 0.614, 13.925], [-12.595, 0.615, 13.932], [-9.963, -2.383, 14.81], [-15.417, -2.362, 14.808], [-11.249, -5.89, 14.825], [-8.642, 1.175, 14.826], [-4.499, -2.395, 14.83], [-14.102, -3.375, 17.672], [-11.42, -1.046, 17.58], [-16.812, -5.741, 17.427], [-10.916, -4.619, 17.431], [-8.208, -2.204, 17.662], [-13.612, -6.932, 17.579], [-17.309, -2.201, 17.58], [-14.614, 0.206, 17.392], [-19.999, -4.596, 17.587], [-16.129, -3.86, 20.357], [-13.42, -1.47, 20.332], [-18.808, -6.236, 20.337], [-12.894, -5.064, 20.309], [-10.228, -2.707, 20.322], [-15.601, -7.386, 20.349], [-19.326, -2.683, 20.299], [-16.615, -0.329, 20.343], [-22.027, -5.068, 20.302], [-18.161, -4.461, 23.373], [-15.47, -2.099, 23.373], [-12.78, 0.263, 23.373], [-14.955, -5.642, 23.373], [-12.265, -3.28, 23.373], [-9.574, -0.918, 23.373], [-11.75, -6.823, 23.373], [-9.059, -4.461, 23.373], [-6.369, -2.099, 23.373], [-14.23, -3.674, 26.234], [-11.54, -1.312, 26.234], [-16.92, -6.035, 26.234], [-11.024, -4.854, 26.234], [-8.334, -2.492, 26.234], [-13.715, -7.216, 26.234], [-17.435, -2.492, 26.234], [-14.745, -0.131, 26.234], [-20.126, -4.854, 26.234]]}, "structure_relaxed_by_DFT": {"cell_angstrom": [[-9.616, 3.543, 0.0], [-8.071, -7.086, 0.0], [0.0, 0.0, 31.734]], "elements": ["O", "O", "O", "O", "O", "Ti", "Ti", "Ti", "Ti", "Ti", "O", "O", "O", "O", "O", "O", "O", "O", "O", "O", "Ti", "Ti", "Ti", "Ti", "Ti", "O", "O", "O", "O", "O", "O", "O", "O", "O", "O", "Ti", "Ti", "Ti", "Ti", "Ti", "O", "O", "O", "O", "O", "O", "O", "O", "O", "O", "Ti", "Ti", "Ti", "Ti", "Ti", "O", "O", "O", "O", "O", "O", "O", "O", "O", "O", "Ti", "Ti", "Ti", "Ti", "Ti", "O", "O", "O", "O", "O", "O", "O", "O", "O", "O", "Ti", "Ti", "Ti", "Ti", "Ti", "O", "O", "O", "O", "O", "Pb", "Pb", "Pb", "Pb", "Pb", "Pb", "Pb", "Pb", "Pb", "Pb", "Pb", "Pb", "Pb", "Pb", "Pb", "Pb", "Pb", "Pb", "Pb", "Pb", "Pb", "Pb", "Pb", "Pb", "Pb", "Pb", "Pb", "Pb", "Pb", "Pb", "Pb", "Pb", "Pb", "Pb", "Pb", "Pb"], "positions_angstrom": [[-6.762, -1.533, 5.5], [-12.223, -1.533, 5.5], [-8.068, -5.076, 5.5], [-5.457, 2.01, 5.5], [-10.918, 2.01, 5.5], [-8.272, -0.976, 6.312], [-13.733, -0.976, 6.312], [-9.578, -4.518, 6.312], [-15.038, -4.518, 6.312], [-2.812, -0.976, 6.312], [-9.415, -2.567, 6.119], [-14.875, -2.567, 6.119], [-10.72, -6.11, 6.119], [-8.109, 0.976, 6.119], [-3.954, -2.567, 6.119], [-10.113, -0.298, 6.902], [-5.957, -3.84, 6.902], [-11.418, -3.84, 6.902], [-16.879, -3.84, 6.902], [-4.652, -0.298, 6.902], [-11.112, -1.941, 6.95], [-6.956, -5.484, 6.95], [-12.417, -5.484, 6.95], [-9.806, 1.602, 6.95], [-5.651, -1.941, 6.95], [-7.429, -1.286, 7.853], [-12.89, -1.286, 7.853], [-8.734, -4.829, 7.853], [-14.195, -4.829, 7.853], [-1.968, -1.286, 7.853], [-10.782, -2.063, 8.957], [-6.627, -5.606, 8.957], [-4.016, 1.48, 8.957], [-9.477, 1.48, 8.957], [-5.321, -2.063, 8.957], [-7.006, -1.443, 9.723], [-12.467, -1.443, 9.723], [-8.311, -4.986, 9.723], [-5.701, 2.1, 9.723], [-11.161, 2.1, 9.723], [-8.007, -3.086, 9.87], [-13.468, -3.086, 9.87], [-1.241, 0.457, 9.87], [-6.702, 0.457, 9.87], [-12.162, 0.457, 9.87], [-8.759, -0.796, 10.41], [-14.221, -0.796, 10.412], [-10.066, -4.34, 10.414], [-7.454, 2.745, 10.41], [-3.298, -0.797, 10.408], [-9.792, -2.429, 10.502], [-15.252, -2.428, 10.502], [-3.026, 1.114, 10.502], [-8.483, 1.113, 10.5], [-4.33, -2.428, 10.502], [-11.438, -1.821, 11.346], [-7.283, -5.366, 11.346], [-12.743, -5.366, 11.35], [-10.133, 1.721, 11.352], [-5.976, -1.82, 11.349], [-9.333, -2.595, 12.432], [-14.795, -2.599, 12.432], [-10.642, -6.15, 12.436], [-8.029, 0.944, 12.434], [-3.869, -2.591, 12.436], [-11.081, -1.956, 13.326], [-6.923, -5.495, 13.326], [-12.385, -5.488, 13.33], [-9.784, 1.592, 13.317], [-5.626, -1.961, 13.327], [-10.779, -0.052, 13.415], [-6.625, -3.596, 13.406], [-12.085, -3.596, 13.406], [-17.545, -3.599, 13.415], [-5.312, -0.055, 13.423], [-7.333, -1.324, 14.142], [-12.792, -1.324, 14.15], [-8.635, -4.867, 14.148], [-14.097, -4.866, 14.143], [-1.871, -1.324, 14.155], [-8.471, -2.919, 13.952], [-13.929, -2.915, 13.953], [-1.694, 0.626, 13.947], [-7.143, 0.618, 13.937], [-12.62, 0.621, 13.949], [-9.988, -2.371, 14.805], [-15.441, -2.348, 14.804], [-11.266, -5.875, 14.819], [-8.665, 1.178, 14.816], [-4.525, -2.387, 14.816], [-14.152, -3.526, 17.531], [-11.46, -1.082, 17.444], [-16.862, -5.828, 17.329], [-10.969, -4.667, 17.334], [-8.24, -2.271, 17.539], [-13.649, -7.048, 17.519], [-17.396, -2.348, 17.465], [-14.696, 0.049, 17.358], [-20.048, -4.694, 17.486], [-16.146, -3.916, 20.248], [-13.446, -1.557, 20.185], [-18.847, -6.292, 20.224], [-12.915, -5.109, 20.176], [-10.234, -2.717, 20.181], [-15.625, -7.457, 20.243], [-19.364, -2.75, 20.182], [-16.661, -0.412, 20.211], [-22.047, -5.132, 20.193], [-18.125, -4.376, 23.124], [-15.434, -2.014, 23.124], [-12.744, 0.347, 23.124], [-14.919, -5.557, 23.124], [-12.229, -3.196, 23.124], [-9.538, -0.834, 23.124], [-11.714, -6.738, 23.124], [-9.024, -4.376, 23.124], [-6.333, -2.014, 23.124], [-14.194, -3.589, 25.984], [-11.504, -1.227, 25.984], [-16.885, -5.951, 25.984], [-10.989, -4.77, 25.984], [-8.298, -2.408, 25.984], [-13.679, -7.132, 25.984], [-17.4, -2.408, 25.984], [-14.709, -0.046, 25.984], [-20.09, -4.77, 25.984]]}, "run_times": ["search of a film's placings with PET-MAD (126 atoms): 64 s on 16 vCPUs (AMD EPYC).", "r²SCAN+rVV10 relaxation of a slab, 5 runs (36 to 126 atoms): 45 to 420 s each on 16 vCPUs (AMD EPYC, Intel Xeon).", "r²SCAN+rVV10 levels of a slab (126 atoms): 77 s on 16 vCPUs (AMD EPYC)."]}